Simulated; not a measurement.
{"formula": "Ca3Co2O6", "space_group": "C2/c", "property": "band gap and magnetic moments under pressure", "method": {"name": "r²SCAN+U (U = 2.3 eV on Co), from cells of slightly less and more volume with the shape and atoms relaxed, at 0 K", "program": "dft", "known_error": "In our tests of r²SCAN on nine mostly stiff crystals without moments, the gap's dE/d ln V was on average 1.0 eV from the measured one and its dE/dP 7 meV per GPa, though a soft crystal's error per GPa can be many times that, and those tests say nothing of a magnet's slopes."}, "notes": ["The remaining notes are on the crystal's structure and ground state.", "In our tests on oxides, the gap in r²SCAN with a U missed measured ones by 0.5 eV on average, and was about as often too wide as too narrow.", "r²SCAN+U can choose the wrong magnetic order, or give one to a crystal that really has none."], "caution": "Some of these results are doubtful; see the notes after them.", "structure": {"cell": {"a": 8.713, "b": 9.07, "c": 6.241, "beta": 92.76}, "sites": [["Ca", "4e", 0, 0.1082, 0.25], ["Ca", "8f", 0.1895, 0.4313, 0.3769], ["Co", "4c", 0.25, 0.25, 0], ["Co", "4e", 0, 0.7261, 0.25], ["O", "8f", 0.0551, 0.3417, 0.0371], ["O", "8f", 0.1355, 0.0781, 0.9175], ["O", "8f", 0.2133, 0.3121, 0.7105]], "relaxed_in": "r²SCAN+U (U = 2.3 eV on Co)", "starting_structure": "a calculated one from the Alexandria database"}, "values": {"gap_slope_with_pressure_meV_per_GPa": null, "gap_slope_with_log_volume_eV": null, "least_direct_gap_slope_with_log_volume_eV": null, "hydrostatic_bulk_modulus_GPa": 123}, "measured": ["Measured on Ca3Co2O6 (R-3c): bulk modulus 154 GPa (powder, 295 K, synchrotron XRD in a diamond anvil cell to 32 GPa)."], "ground_state": {"method": "r²SCAN+U", "program": "dft", "energy_above_hull_meV_per_atom": 40, "band_gap_eV": 0.92, "magnetic_order": "antiferromagnetic"}, "notes_on_the_results": {"notes": ["With 2% less and more volume (steps of 0.02 in ln V), and the shape and atoms relaxed, in the same magnetic order, the pressure changes by +2.64 and −2.30 GPa, which is a bulk modulus of 123 GPa. Each 1% of volume changes a by 0.35%, b by 0.39% and c by 0.27%, and the angles too.", "The r²SCAN+U gap changes by −19 meV when squeezed and by +33 meV when stretched. Those make no single slope. The squeezed side alone gives a dE/d ln V of 0.96 eV and the stretched side 1.67, and neither counts as a result.", "The least direct gap changes by −19 meV when squeezed and by +33 meV when stretched. Those make no single slope. The squeezed side alone gives a dE/d ln V of 0.96 eV and the stretched side 1.67, and neither counts as a result.", "The integral of the spin density's size, which is 0.22 μB per atom, changes by −0.13% when squeezed and by −0.17% when stretched, so d ln m/d ln V is −0.01.", "The remaining notes are on the crystal's structure and ground state.", "Started from a learned potential's guess instead, DFT relaxes the crystal into another form, with space group C2/c and 11.16 Å³ per atom, which is 10 meV per atom lower.", "Another structure of this formula, one from the Materials Project in space group Cc, lies 9 meV per atom below the crystal."]}, "run_times": {"this_property": ["r²SCAN+U relaxation in a fixed cell, 7 runs (22 atoms, 150 k-points, spin-polarised): from 67 s (5 steps) to 2.8 min (4 steps) on 16 vCPUs, summing to 12 min.", "r²SCAN+U single point with band energies, 3 runs (22 atoms, 150 k-points, bands at 46 k-points, spin-polarised): 33 to 43 s each on 16 vCPUs (AMD EPYC), summing to 1.9 min.", "Together these used 3.6 vCPU-hours."]}}